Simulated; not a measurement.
{"formula": "CaAgAuZn2", "space_group": "Imm2", "property": "optical response and colour of a metal", "method": {"name": "r²SCAN", "program": "dft", "known_error": "In our tests on 21 metals, its reflectance near 633 nm missed the measured one by 4 percentage points in the median, but by 19 to 28 in copper, TiN and AuAl₂, and in an earlier test by 38 in VN."}, "notes": ["The spectrum is that of independent particles, without local fields or spin–orbit coupling. The free electrons' damping isn't calculated, but taken as 0.1 eV. The transitions between bands are smeared by 0.1 eV, and their lifetimes, which would smooth peaks and dips, are left out.", "A reflectance is a flat surface's at normal incidence, and the colour is that of its mirror reflection in daylight. They and ε are means over polarisations. The film is free-standing and has that mean ε, and the sunlight is AM1.5G. The sphere is far smaller than the wavelength, and a value for a range is a mean over photon energy.", "r²SCAN puts the filled d bands of Ag and Au too high, so any transitions from them begin too low, in a true metal by some tenths of an eV.", "The lowest plasmon is taken as the first energy at which ε₁ rises through zero with an ε₂ under 2, or under 5 if that zero is sharp. The strongest peak of energy loss can lie far higher. Over 8 eV ε₁ often grazes zero, so the plasmon can be many eV wide, and another zero could have counted. Its energy hasn't been tested against measurement."], "structure": {"cell": {"a": 4.129, "b": 4.04, "c": 11.937}, "sites": [["Ca", "2a", 0, 0, 0], ["Ag", "2b", 0, 0.5, 0.2532], ["Au", "2a", 0, 0, 0.5964], ["Zn", "2a", 0, 0, 0.3856], ["Zn", "2b", 0, 0.5, 0.7481]], "relaxed_in": "r²SCAN", "starting_structure": "a calculated one from the Alexandria database"}, "values": {"unscreened_plasma_energy_of_free_electrons_eV": 6.07, "polarisation_of_plasmon_and_onset": "none, as they are those of the mean ε", "lowest_plasmon_eV": 8.5, "interband_onset_eV": null, "reflectance_percent": {"450 nm": 73, "550 nm": 75, "633 nm": 81, "650 nm": 81}, "permittivity_at_633_nm": {"ε1": -19, "ε2": 10}, "interband_ε2": {"0.5 eV": 92, "0.75 eV": 57, "1 eV": 42, "1.25 eV": 27, "1.5 eV": 19, "2 eV": 8.9, "3 eV": 3.7, "5 eV": 4.3}, "plasmonic_quality_−ε1/ε2_at_633_nm": 1.8, "colour_CIELAB": {"L*": 90, "a*": 2, "b*": 3, "C*": 3}, "sunlight_absorbed_by_an_opaque_piece_percent": 22, "daylight_through_a_10_nm_film_percent": 36, "width_of_hyperbolic_range_eV": 0.0, "absorption_of_a_small_sphere_in_water_um2_per_um3": {"400 to 700 nm": 24, "700 to 1350 nm": 3.0}, "mean_interband_ε2_from_800_to_2500_nm": 43}, "ground_state": {"method": "r²SCAN", "program": "dft", "energy_above_hull_meV_per_atom": 66, "magnetic_order": "none"}, "notes_on_the_results": {"notes": ["The free electrons' plasma energy is 6.07 eV (6.1 along a, 6.1 along b and 6.0 along c). With the transitions between bands, the lowest plasmon lies at 8.50 eV, where the mean ε₁ rises through zero and ε₂, with the free electrons' part, is 1.7.", "Up to 8 eV, the mean ε₂ of the transitions between bands has a local peak of 4.9 at 4.6 eV. It is already over 1 at 0.3 eV, the lowest energy that is looked at, so no onset is given. A clear window, in which it stays under 1 just above the plasmon, is looked for only where the plasmon lies under 5 eV.", "At 633 nm, by axis, ε is −16 + 12i along a, −17 + 11i along b and −23 + 8.2i along c. Depending on the polarisation, it reflects 77% along a, 79% along b and 87% along c, a contrast of 11 points by the unrounded values.", "Between 0.5 and 5 eV, a small sphere of it in water absorbs with its most prominent peak at 3.42 eV, where its cross-section for each volume is 104 μm² per μm³ and ε is −2.3 + 3.0i for the polarisation that absorbs most. The sphere's plasmon needs ε₁ near −3.5 and a small ε₂.", "From 3.74 eV to 3.88 eV, ε₁ is negative for one polarisation and positive for another. But to count as hyperbolic it has to be larger in size than ε₂ in both, and no such range is 0.05 eV wide. Within that stretch it comes nearest at 3.80 eV, where ε is −1.5 + 4.5i along a, −2.0 + 3.1i along b and 0.29 + 4.5i along c."]}, "run_times": {"this_property": ["r²SCAN single point with independent-particle optics (5 atoms, 576 k-points, 73 bands, k·p interpolation between the k-points): 58 s on 4 vCPUs (AMD EPYC)."]}}